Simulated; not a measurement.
{"formula": "TlReOCl4", "space_group": "C2/m", "property": "band gap", "method": {"name": "HSE06, without phonons or spin–orbit coupling", "program": "dft", "known_error": "In our one test on a magnet of a 4d or 5d metal HSE06's gap was about 2 eV wider than the measured one, and in 44 magnetic insulators of 3d metals it missed by 0.7 eV on average."}, "notes": ["Whether the gap is direct is judged in the zone of the magnetic cell, which is 4 times as large as the crystal's primitive cell and folds its bands.", "Spin–orbit coupling, which is left out, may narrow this gap.", "In our tests on 202 insulators with thallium, it took 0.15 eV off the gap in the median, and up to 1.0.", "An atomic sphere holds only a third to three quarters of a 4d or 5d ion's spin.", "The remaining notes are on the crystal's structure and ground state.", "The magnetic orders were compared without spin–orbit coupling, which is strong on Re, and can change which is lowest.", "r²SCAN+rVV10 can choose the wrong magnetic order, or give one to a crystal that really has none."], "caution": "The crystal's structure or ground state is in some doubt; see the notes after the results.", "structure": {"cell": {"a": 12.054, "b": 3.729, "c": 7.466, "beta": 109.32}, "sites": [["Tl", "2a", 0, 0, 0], ["Re", "2d", 0, 0.5, 0.5], ["O", "2c", 0, 0, 0.5], ["Cl", "4i", 0.3504, 0, 0.2009], ["Cl", "4i", 0.3598, 0, 0.6552]], "relaxed_in": "r²SCAN+rVV10", "starting_structure": "a calculated one, made by putting other elements into a structure from the Materials Project or the Crystallography Open Database and relaxing it with the learned potential PET-OMat"}, "values": {"band_gap_eV": 1.03, "gap_type": "indirect, but nearly direct", "least_direct_gap_eV": 1.05, "band_gap_with_spin_orbit_eV": null, "sizes_of_the_largest_moments_within_atomic_spheres_μB": {"Re": 0.77, "O": 0.21}}, "ground_state": {"method": "r²SCAN+rVV10", "program": "dft", "energy_above_hull_meV_per_atom": 13, "band_gap_eV": 0.44, "band_gap_with_spin_orbit_eV": 0.38, "magnetic_order": "antiferromagnetic"}, "notes_on_the_results": {"notes": ["HSE06 with spin–orbit coupling isn't set up here for magnets. The change that the coupling makes in r²SCAN+rVV10 would leave a gap of 0.97 eV, but what it does to this partly filled shell there needn't hold in HSE06.", "The remaining notes are on the crystal's structure and ground state.", "In its magnetic order, a distortion shifts atoms by up to 0.01 Å, which is averaged out in the structure that is given."]}, "run_times": {"this_property": ["HSE06 single point with band energies (28 atoms, 18 k-points, bands at 9 k-points, spin-polarised): 84 s on 32 vCPUs (Intel Xeon)."]}}